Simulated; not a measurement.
{"formula": "K2GeF6", "space_group": "P-3m1", "property": "point defect", "of": {"defect": "Sb on Ge's site"}, "method": {"name": "r²SCAN supercell at one k-point, searched from several starting structures in PBEsol, relaxed in VASP, given its energies by single points in our DFT code, corrected for its size, and set against HSE06's band edges", "program": "VASP 6.6.1 for the supercells' structures, with our DFT code for their energies, our DFT code for the band edges and the permittivity, and pydefect 0.10.1 for the correction", "known_error": "Twenty donors' levels were 0.15 eV from measured ones on average, but the seven deeper than 0.1 eV were 0.4 off and the worst 1.4; formation energies were 0.5 eV off for Schottky and Frenkel pairs, nearly all in halides, and a like calculation of neutral oxygen vacancies was 0.8 eV off. All those tests but the oxygen vacancies' had VASP's energies for the supercells, and not our DFT code's. The cells weren't relaxed again in our DFT code, which would usually change the energies only slightly. A capture's relaxation and emission peak are more sensitive to that."}, "notes": ["Charges from +1 to −1 were calculated, in a supercell of 54 atoms whose images lie 9.7 Å apart. There, at one mean-value k-point, away from Γ, VASP relaxed ten defect structures with PBEsol, and then, with r²SCAN, the best at each charge that the defect held. A relaxation stops, often at its first step in the second functional, once it is predicted to gain under 4 meV more in the first or 8 meV in the second, and that gain is counted. One that runs out of steps may have up to 50 meV left. The size correction (after Kumagai and Oba) uses a static permittivity of 5.7 to 7.5 by axis.", "The remaining notes are on the crystal's structure and ground state.", "The gap of a halide in r²SCAN is typically 25 to 35% too narrow, by our tests."], "caution": "Some of these results are doubtful; see the notes after them.", "values": {"host_band_gap_eV": 8.74, "stable_charges": [1, 0, -1], "transition_levels": [{"charges": "+1/0", "above_valence_band_eV": 5.71, "below_conduction_band_eV": 3.03}, {"charges": "0/-1", "above_valence_band_eV": 5.94, "below_conduction_band_eV": 2.8}], "formation_energy_with_fermi_level_at_valence_band_top_eV": {"+1": -4.67, "0": 1.04, "-1": 6.98}, "formation_energy_with_fermi_level_in_mid_gap_eV": -0.3, "growth_for_these_energies": {"favours_the_defect": "most", "chemical_potentials_from_elements_at_0_K_eV": {"Sb": -2.76, "Ge": -4.43}, "in_equilibrium_with": ["solid KF from the Materials Project", "solid K₂SbF₅ from the Materials Project", "solid KSbF₆ from the Materials Project"]}, "unpaired_electrons": {"+1": 0, "0": 1, "-1": 0}, "capture_of_a_carrier": {"charge_before": 0, "captures": "hole", "zero_phonon_line_eV": 5.71, "relaxation_energy_eV": null, "mean_phonon_energy_meV": null, "huang_rhys_factor": null, "classical_barrier_to_nonradiative_capture_eV": null, "emission_peak_if_radiative_eV": null, "emission_width_at_300_K_eV": null}}, "structure": {"cell": {"a": 5.61, "c": 4.614}, "sites": [["K", "2d", "1/3", "2/3", 0.2991], ["Ge", "1a", 0, 0, 0], ["F", "6i", 0.1539, 0.8461, 0.7805]], "relaxed_in": "r²SCAN", "starting_structure": "a measured one from the Crystallography Open Database"}, "ground_state": {"method": "r²SCAN", "program": "our DFT code", "energy_above_hull_meV_per_atom": 0, "magnetic_order": "none"}, "notes_on_the_results": {"notes": ["Aligned by the mean electrostatic potential, HSE06's valence-band top lies 1.13 eV below r²SCAN's, and its conduction-band bottom 0.37 eV above r²SCAN's, whose gap is 7.24 eV with the supercell's settings. Unless it is said below, a deep level stays put while those edges move, so its depth changes by that edge's shift.", "The formation energies and levels are from single points in our DFT code with r²SCAN, at the same k-point, on the structures that VASP relaxed: the perfect cell's and the defect's at charges of +1, 0 and −1. The elements' energies are our DFT code's too, as the chemical potentials are. The structures, the spins, the orbitals that decide which states count and the relaxation that follows a capture are VASP's. So are r²SCAN's own gap and band edges above, and the energy by which the perfect crystal traps a carrier, which therefore compares only roughly with the energies here.", "At a charge of +1, it has 6 F at 1.89 Å, where Ge had 6 F at 1.81 Å. At a charge of 0, with one unpaired electron and 36% of the atoms' spin on one Sb, it has 6 F at 2.02 Å, where Ge had 6 F at 1.81 Å. At a charge of −1, it has 6 F at 2.17 Å, where Ge had 6 F at 1.81 Å.", "At a charge of 0 the defect can capture a hole from the valence-band top, which frees 5.71 eV. The energy that the atoms then give to phonons is too sensitive to the small forces that were left on the initial structure, so it isn't given, and nor is what follows from it. Any error in HSE06's gap passes into these energies. The hole is taken from its band's edge, though by this method it first traps itself in this crystal, by 1.75 eV, which would lower the zero-phonon line by as much.", "F₂ is taken as no richer than at 1000 K and 1 bar, and all else is at 0 K. With the Fermi level less than 4.67 eV above the valence-band top, or less than 1.76 eV below the conduction-band bottom, its energy is below zero, so it would form until it had pushed the Fermi level back.", "The charge 0 is stable by only 0.12 eV, which is within this method's error, so it may not be stable at all. Only the nearest neighbours are listed, so longer bonds may be left out. HSE06 often makes so wide a gap too narrow, by a few tenths of an eV or, in the widest, by over 2 eV, so levels may lie further from one edge or both than is given, and one just inside the true gap may be missed. The edges' error also passes into the formation energies of charged states, and of those with a shallow or localised carrier."]}, "run_times": {"this_property": ["Our DFT code, r²SCAN single point (9 atoms, 80 k-points): 5 s on 4 vCPUs (AMD EPYC).", "Our DFT code, HSE06 single point with band energies (9 atoms, 48 k-points, bands at 2 k-points): 18 s on 16 vCPUs (AMD EPYC).", "Our DFT code, r²SCAN single point with band energies (9 atoms, 175 k-points, bands at 4 k-points): 7 s on 4 vCPUs (AMD EPYC).", "Our DFT code, r²SCAN DFPT Γ-point phonons, permittivity and Born charges with their ground state (9 atoms, 80 k-points, further k-points of its own for the field's response): 13 s on 16 vCPUs (AMD EPYC).", "pydefect, finite-size charge corrections, 11 runs: 2 to 3 s each on 4 vCPUs, summing to 24 s.", "Our DFT code, r²SCAN single point, 4 runs (54 atoms, 1 k-point): from 17 s to 38 s (spin-polarised) on 4 vCPUs (Intel Xeon), summing to 90 s.", "Its runs, timed or not, include those on the perfect crystal, and any on an element, but not those behind its hull of competing phases."]}}